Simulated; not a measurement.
{"title": "H• breaking the last Si–Ge back bond of (*Ge)SiH₂Cl, from the Si side, on Ge(111), with one H on each top Ge atom", "sort": "a radical's attack on the last back bond", "process": "chemical etching, by neutral molecules or atoms in a vacuum, with no ions, light or solvent", "equation": "(*Ge)SiH₂Cl + H(g) → *Ge• + SiH₃Cl(g)", "notation": "A star marks an atom that is bound to the rest of the solid, a dot a dangling bond, and (g) one molecule or atom in the gas.", "surface": "Ge(111), with one H on each top Ge atom. In place of one H, a further Si atom with H, H and Cl was bound to the surface.", "molecules": ["H, hydrogen atom"], "series": [{"series": "A radical breaks one of a surface atom's bonds (the etchant: H; the surface: Ge(111), with one H on each top Ge atom; the site: 1; the bond: to *Ge (a back bond); the atom's bonds to the solid: 1; the atom that the radical attacks: the reacting one; the added atom: Si)", "what_changes": "the atom's end groups", "here": "H₂Cl"}], "method": {"slab": "The slab was cut from the bulk crystal, with 3 bilayers and an H-capped back. The lowest bilayer and its H are held. For this record DFT relaxed all but the 27 held atoms of the slab's 75 (Ge₅₄SiH₁₉Cl), in a periodic cell of 12.00 by 12.00 Å at 120° (1.25 nm²) that is 27.5 Å high.", "dft": "Plane-wave PAW DFT, with a cutoff of 510 eV (around which the plane waves fade out), a 2×2 mesh of k-points shifted from Γ by 0.5 and 0.5 of a step, Gaussian smearing of 0.01 eV and a dipole correction. Each gas is one molecule in a box, at the same cutoff. Structures were converged on r²SCAN+rVV10's own forces, to 0.03 eV/Å unless a doubt says otherwise, by our optimiser, in which a learned potential only chooses the next point. Each energy is then a single point with a search for lower electronic states, magnetic ones included. The values in HSE06-D3(BJ), rev-vdW-DF2 and RPBE are such single points on r²SCAN+rVV10's structures, and not those methods' own minima or saddles. RPBE has no dispersion term, so can put a state that dispersion binds, as it does a large adsorbed molecule, far too high.", "search": "Paths were searched with the potential PET-MAD (PET-MAD-S 1.6, learned from r²SCAN without spin), with D3(BJ) added. From 1 choice of reacting atoms it relaxed 80 poses with the bonds half made, tried to climb from 2 of them to saddles, and drove the bonds from 10 other starts, and found 10 paths, repeats included. 2 of the lowest paths were then tried in DFT. The record gives one that runs downhill from the gas if there is one, and otherwise the lowest, preferring those without side reactions. A lower path, or another reaction altogether, may exist. Any barrier between the gas and the path's start wasn't searched for in DFT. Beside those counts, a second search from 22 new starts, with another learned potential, offered DFT one further path. Paths that begin after some other reaction were refused. The lowest product was also sought by a second search, from new starts.", "clusters": "A value “on a cluster” is the slab's in HSE06-D3(BJ), plus the named method's less HSE06-D3(BJ)'s on H12ClGe4Si, which is cut from each structure around the reacting atoms, with H on its 9 cut bonds. A gas is its own cluster. Those runs are the DFT code's, all-electron and scalar-relativistic, with the functionals in x2c-TZVPPall with added diffuse functions, and with no counterpoise correction. CCSD(T) is on restricted Hartree–Fock orbitals, with a frozen core and frozen natural orbitals, in x2c-TZVPPall, and MP2 adds the step to x2c-QZVPPall with diffuse functions, without extrapolating. Whatever the cluster leaves out, such as most of a molecule's binding by dispersion, stays the hybrid's. As a test of the cut, the change from r²SCAN+rVV10 to HSE06-D3(BJ) in the reaction energy differs by 0.10 eV between cluster and slab, or 9% of that value.", "zero_point_terms": "They are harmonic, from the vibrations of 9 atoms at and around the reacting bonds, with all the others held.", "warnings": "The optimiser's points go through the program's interface for dynamics, which can warn of a trajectory's energy whenever the search jumps to an unrelated structure. A real change of electronic state at a given structure shows against its single point, and is then listed as a doubt."}, "known_errors": ["For five abstractions of H from silanes and germane by H or Br atoms in the gas, whose measured activation energies are 0.03 to 0.22 eV, r²SCAN+rVV10 and HSE06-D3(BJ) gave no barrier, and CCSD(T) on r²SCAN+rVV10's paths was 67% too low, so all missed our mark. The highest step of one atom's removal didn't predict the measured activation energies of eight whole etches of Si and SiO₂, and missed our mark. Three of those, all by halogens or their atoms, had a stage for which no path to a stable product was found, and the other five were off by 0.8 eV on average (about 80%).", "In a random 44 steps with a whole barrier, a harder search from another seed moved that by a mean 0.04 eV (3%), and lowered no highest saddle by over 0.05 eV, but in two it found only a barrier 0.3 or 0.5 eV (5 or 48%) higher. Of eight with a partial or stray path, it lowered one by 1.05 eV (75% of those barriers' mean). Of 11 with no barrier, it gave a saddle in one. ", "Energies are electronic ones, extrapolated to no smearing, with no zero-point, thermal or entropy terms and no spin–orbit coupling. They hold for this slab and coverage, and the slab's size wasn't varied for this case."], "doubts": ["Semilocal DFT spreads an unpaired electron too widely, which usually lowers a radical's barriers, and can remove them."], "reacting_bonds": {"mechanism_searched": "The radical binds to the reacting Si atom, and the bond parts. An attack on the bond's other atom is another step.", "site_and_mechanism": "directly", "bonds_to_form": ["Si72–H76"], "bonds_to_break": ["Si72–Ge46"]}, "outcome": "No barrier was found along this path. DFT followed it downhill to the reacted state. It starts 0.05 eV below the reactants apart, with the gas's nearest atom 2.8 Å from one of the surface's. That took a rough scan of the bonds' lengths out of a shallow minimum, which rose by no more than 0.01 eV. The step's largest rise is from the path's end to the products apart.", "values": [{"quantity": "barrier from the path's start to its end", "definition": "No saddle was found, in r²SCAN+rVV10. The other methods didn't test that.", "eV": {"r²SCAN+rVV10": 0.0}}, {"quantity": "largest rise", "definition": "Each method's own largest rise from one state to a later one, between the reactants and the products, among the states that it calculated. In r²SCAN+rVV10 it's from the path's end to the products apart.", "eV": {"r²SCAN+rVV10": 0.25, "CCSD(T) on a cluster": 0.32, "HSE06-D3(BJ)": 0.39, "rev-vdW-DF2": 0.25, "RPBE": 0.04, "ωB97M-V on a cluster": 0.34}, "agreement": "The slab's 3 methods with dispersion span 0.14 eV, or 56% of r²SCAN+rVV10's value.", "zero_point_term_to_add_eV": {"r²SCAN+rVV10": -0.02}}, {"quantity": "adsorption energy", "definition": "The energy of the path's start less that of the reactants apart. It's negative where the gas binds, before it reacts. Only places near the reacting sites were searched.", "eV": {"r²SCAN+rVV10": -0.05, "CCSD(T) on a cluster": -0.01, "HSE06-D3(BJ)": -0.02, "rev-vdW-DF2": -0.04, "RPBE": 0.04, "ωB97M-V on a cluster": 0.03}, "agreement": "The slab's 3 methods with dispersion agree on the sign, and span 0.03 eV. RPBE, without dispersion, has the opposite sign to r²SCAN+rVV10. ωB97M-V on a cluster has the opposite sign to r²SCAN+rVV10.", "zero_point_term_to_add_eV": {"r²SCAN+rVV10": 0.02}}, {"quantity": "reaction energy", "definition": "The energy of the products apart less that of the reactants apart. It's negative where the step releases energy. The surface after was relaxed from this path's end, and may not be in its lowest form.", "eV": {"r²SCAN+rVV10": -1.14, "CCSD(T) on a cluster": -1.02, "HSE06-D3(BJ)": -0.89, "rev-vdW-DF2": -1.29, "RPBE": -1.6, "ωB97M-V on a cluster": -1.07}, "agreement": "The slab's 3 methods with dispersion agree on the sign, and span 0.40 eV, or 35% of r²SCAN+rVV10's value. RPBE, without dispersion, has the same sign as r²SCAN+rVV10.", "zero_point_term_to_add_eV": {"r²SCAN+rVV10": 0.19}}, {"quantity": "reaction energy before anything leaves", "definition": "The energy of the path's end less that of the reactants apart.", "eV": {"r²SCAN+rVV10": -1.39, "CCSD(T) on a cluster": -1.34, "HSE06-D3(BJ)": -1.28, "rev-vdW-DF2": -1.54, "RPBE": -1.46, "ωB97M-V on a cluster": -1.41}, "agreement": "The slab's 3 methods with dispersion agree on the sign, and span 0.26 eV, or 19% of r²SCAN+rVV10's value. RPBE, without dispersion, has the same sign as r²SCAN+rVV10.", "zero_point_term_to_add_eV": {"r²SCAN+rVV10": 0.21}}, {"quantity": "desorption energy of what leaves", "definition": "The energy of the products apart less that of the path's end. It includes the surface's relaxation afterwards, and no barrier to it was searched for.", "eV": {"r²SCAN+rVV10": 0.25, "CCSD(T) on a cluster": 0.32, "HSE06-D3(BJ)": 0.39, "rev-vdW-DF2": 0.25, "RPBE": -0.14, "ωB97M-V on a cluster": 0.34}, "agreement": "The slab's 3 methods with dispersion agree on the sign, and span 0.14 eV, or 56% of r²SCAN+rVV10's value. RPBE, without dispersion, has the opposite sign to r²SCAN+rVV10.", "zero_point_term_to_add_eV": {"r²SCAN+rVV10": -0.02}}], "notes": ["A separate search over sites and conformers found no product of this equation alone that lies more than 0.05 eV below this path's."], "states": {"about": "All of these are r²SCAN+rVV10's, unless a key names another method. An atom's number is its place in the cell, and a bonded neighbour is any atom within about 1.3 times the sum of the covalent radii, which at a saddle can be a mere contact. Energies count from the surface before the step, with any arriving gas far away. Stiff vibrations are the harmonic ones above 1300 cm⁻¹, of the atoms around the reacting bonds alone. Bader's charges are left out where their basins were doubtful, and on a slab with covalent bonds between like atoms, where their signs can mislead. Löwdin's are on another scale, and are too positive by the electrons that their orbitals miss, as their mean shows. Atoms' moments are Hirshfeld's. A slab's gap and edges are those of the whole thin slab at its k-points, surface states and underside included, so they aren't the material's own. Those points omit Γ, so they can overstate even the slab's gap, and serve only to compare states. Where a molecule has no bound empty level, its LUMO is a state of its box. The dipole is the whole cell's, and is positive where its positive end is on top.", "in_order": [{"state": "the surface before the step", "is": "a minimum", "lengths_Å": {"Si72–Ge46": 2.37}, "stiff_vibrations_per_cm": [2208, 2220], "bonded_neighbours_Å": {"Ge46": "Si72 2.37, Ge39 2.44, Ge40 2.44, Ge37 2.44", "Si72": "H73 1.48, H74 1.48, Cl75 2.07, Ge46 2.37"}, "loewdin_charges_e": {"Ge46": -0.04, "Si72": 0.65, "mean of all atoms": 0.03}, "gap_eV": {"r²SCAN+rVV10": 1.48, "HSE06-D3(BJ)": 1.83}, "band_edges_from_the_vacuum_eV": {"r²SCAN+rVV10": {"highest_filled": -4.82, "lowest_empty": -3.34}, "HSE06-D3(BJ)": {"highest_filled": -5.0, "lowest_empty": -3.18}}, "dipole_e_Å": -0.08}, {"state": "the arriving gas", "is": "an atom of H", "bonded_neighbours_Å": {"H76": "none"}, "loewdin_charges_e": {"H76": 0.0, "mean of all atoms": 0.0}, "moments_muB": {"molecule": 1.0, "H76": 1.0}}, {"state": "the path's start", "is": "a minimum", "energy_eV": -0.05, "lengths_Å": {"Si72–H76": 3.08, "Si72–Ge46": 2.37}, "stiff_vibrations_per_cm": [2205, 2219], "bonded_neighbours_Å": {"Ge46": "Si72 2.37, Ge39 2.44, Ge40 2.44, Ge37 2.44", "Si72": "H74 1.48, H73 1.48, Cl75 2.07, Ge46 2.37", "H76": "none"}, "loewdin_charges_e": {"Ge46": -0.04, "Si72": 0.63, "H76": 0.01, "mean of all atoms": 0.03}, "moments_muB": {"cell": 1.0, "H76": 0.92}, "gap_eV": {"r²SCAN+rVV10": 1.48, "HSE06-D3(BJ)": 1.82}, "dipole_e_Å": -0.08}, {"state": "the path's end", "is": "a minimum", "energy_eV": -1.39, "lengths_Å": {"Si72–H76": 1.48, "Si72–Ge46": 3.58}, "stiff_vibrations_per_cm": [2235, 2245, 2246], "bonded_neighbours_Å": {"Ge46": "Ge39 2.43, Ge40 2.43, Ge37 2.44", "Si72": "H74 1.48, H73 1.48, H76 1.48, Cl75 2.06", "H76": "Si72 1.48"}, "loewdin_charges_e": {"Ge46": 0.01, "Si72": 0.76, "H76": -0.07, "mean of all atoms": 0.03}, "moments_muB": {"cell": -1.0, "Ge46": -0.49}, "gap_eV": {"r²SCAN+rVV10": 0.64, "HSE06-D3(BJ)": 0.98}, "dipole_e_Å": 0.02}, {"state": "the surface after the step", "is": "a minimum", "bonded_neighbours_Å": {"Ge46": "Ge39 2.44, Ge40 2.44, Ge37 2.44"}, "loewdin_charges_e": {"Ge46": 0.02, "mean of all atoms": 0.03}, "moments_muB": {"cell": -1.0, "Ge46": -0.55}, "gap_eV": {"r²SCAN+rVV10": 0.61, "HSE06-D3(BJ)": 0.95}, "band_edges_from_the_vacuum_eV": {"r²SCAN+rVV10": {"highest_filled": -4.71, "lowest_empty": -4.09}, "HSE06-D3(BJ)": {"highest_filled": -4.86, "lowest_empty": -3.91}}, "dipole_e_Å": -0.01}, {"state": "the leaving gas", "is": "a molecule of SiH₃Cl", "lengths_Å": {"Si72–H76": 1.48}, "stiff_vibrations_per_cm": [2245, 2255, 2256], "bonded_neighbours_Å": {"Si72": "H73 1.48, H74 1.48, H76 1.48, Cl75 2.05", "H76": "Si72 1.48"}, "loewdin_charges_e": {"Si72": 0.8, "H76": -0.08, "mean of all atoms": 0.06}, "homo_lumo_gap_eV": {"r²SCAN+rVV10": 7.31, "HSE06-D3(BJ)": 7.87}}]}, "structures": {"about": "Positions in Å of the reacting groups and the atoms that hold them, with the vacuum along +z. The minima and saddles are r²SCAN+rVV10's. The slab is periodic in its plane, so two bonded atoms may be printed a cell apart.", "the path's start": "Ge37 2.00 8.08 14.06; Ge39 4.00 4.61 14.06; Ge40 6.01 8.08 14.03; Ge46 4.01 6.93 14.84; Si72 4.14 7.01 17.21; H73 5.38 6.35 17.69; H74 4.11 8.42 17.68; Cl75 2.53 6.02 18.04; H76 4.55 7.20 20.25", "the path's end": "Ge37 2.00 8.08 14.06; Ge39 4.00 4.62 14.06; Ge40 6.00 8.08 14.06; Ge46 4.01 6.93 14.83; Si72 4.62 6.91 18.36; H73 5.56 6.03 17.62; H74 4.65 8.28 17.81; Cl75 2.72 6.15 18.17; H76 4.95 6.92 19.80"}, "run_times": ["relaxations with the learned potential PET-MAD and D3(BJ) (75 atoms): 57 s on 8 vCPUs (Intel Xeon).", "r²SCAN+rVV10 relaxation, with the learned potential PET-MAD choosing the steps, 8 runs (71 to 76 atoms): 70 to 1,173 s each on 16 vCPUs (AMD EPYC, Intel Xeon).", "r²SCAN+rVV10 single point, with a search for lower electronic states, 10 runs (71 to 76 atoms): 149 to 1,090 s each on 16 vCPUs (AMD EPYC, Intel Xeon).", "search for the step's paths with the learned potential PET-MAD and D3(BJ) (76 atoms): 409 s on 16 vCPUs (AMD EPYC).", "starts for a second search with the learned potential PET-MAD and D3(BJ) (76 atoms): 102 s on 8 vCPUs (AMD EPYC).", "searches for saddles and their ends with a learned potential, and not DFT (76 atoms): 13 s on one shared H100.", "single points on a second search's paths with the learned potential PET-MAD and D3(BJ) (76 atoms): 38 s on 4 vCPUs (AMD EPYC).", "r²SCAN+rVV10 relaxation of a molecule in the DFT code, with the learned potential PET-MAD choosing the steps, 3 runs (1 to 5 atoms): 24 to 37 s each on 8 vCPUs (AMD EPYC).", "r²SCAN+rVV10 single point of a molecule in the DFT code, with a search for lower electronic states, 3 runs (1 to 5 atoms): 24 to 39 s each on 8 vCPUs (AMD EPYC).", "r²SCAN+rVV10 search for saddles and their ends in the DFT code, with the learned potential PET-MAD choosing the steps (76 atoms): 2,868 s on 16 vCPUs (Intel Xeon).", "search for the lowest product with the learned potential PET-MAD and D3(BJ) (76 atoms): 78 s on 16 vCPUs (AMD EPYC).", "first guesses at the step's saddles with the learned potential PET-MAD and D3(BJ) (76 atoms): 94 s on 16 vCPUs (AMD EPYC).", "relaxations with a learned potential, and not DFT (71 atoms): 5 s on one shared H100.", "checks of the proposed structures with the learned potential PET-MAD and D3(BJ) (76 atoms): 28 s on 8 vCPUs (AMD EPYC).", "rev-vdW-DF2 single point of a molecule in the DFT code, with a search for lower electronic states, 2 runs (1 to 5 atoms): 11 to 26 s each on 8 vCPUs (AMD EPYC).", "RPBE single point of a molecule in the DFT code, with a search for lower electronic states, 2 runs (1 to 5 atoms): 8 to 13 s each on 8 vCPUs (AMD EPYC).", "HSE06-D3(BJ) single point of a molecule in the DFT code, with a search for lower electronic states, 2 runs (1 to 5 atoms): 8 to 29 s each on 8 vCPUs (AMD EPYC).", "rev-vdW-DF2 single point, with a search for lower electronic states (75 atoms): 177 s on 16 vCPUs (Intel Xeon).", "RPBE single point, with a search for lower electronic states (75 atoms): 160 s on 16 vCPUs (Intel Xeon).", "HSE06-D3(BJ) single point, with a search for lower electronic states (75 atoms): 22 s on one H100.", "rev-vdW-DF2 single points on 3 structures in the DFT code, with a search for lower electronic states (76 atoms): 1,432 s on 16 vCPUs (Intel Xeon).", "RPBE single points on 3 structures in the DFT code, with a search for lower electronic states (76 atoms): 617 s on 16 vCPUs (AMD EPYC 9755).", "HSE06-D3(BJ) single points on 3 structures in the DFT code, with a search for lower electronic states (76 atoms): 62 s on one H100.", "r²SCAN+rVV10 force constants by finite differences in the DFT code, 4 runs (71 to 76 atoms): 1,107 to 5,658 s each on 16 vCPUs (AMD EPYC 9755, Intel Xeon).", "r²SCAN+rVV10 force constants by finite differences in the DFT code, 2 runs (1 to 5 atoms): 29 to 98 s each on 8 vCPUs (AMD EPYC).", "single points of a molecule or a capped cluster in HSE06-D3(BJ), ωB97M-V, r²SCAN+rVV10, in a triple-zeta basis, in the DFT code, 6 runs (1 to 18 atoms): 4 to 43 s each on 8 vCPUs (AMD EPYC, Intel Xeon).", "CCSD(T) of a molecule or a capped cluster in a triple-zeta basis, with MP2 in a quadruple-zeta one, in the DFT code, 4 runs (13 to 18 atoms): 65 to 562 s each on 16 vCPUs (AMD EPYC, Intel Xeon).", "CCSD(T) of a molecule or a capped cluster in a triple-zeta basis, with MP2 in a quadruple-zeta one, in the DFT code, 2 runs (1 to 5 atoms): 3 to 8 s each on 8 vCPUs (AMD EPYC, Intel Xeon)."]}